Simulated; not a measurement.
{"material": "amorphous SiO₂/largely crystalline HfO₂ with an oxide layer of 75% Zr and 25% B", "family": "dipole layers between amorphous silica and largely crystalline hafnia", "design": {"dopant": "B", "codopant": "Zr", "share": 75}, "added_cations_1e14_per_cm2": {"B": 1.81, "Zr": 5.44}, "method": "Learned potentials made this structure. NEP89 quenched the two films, and PET-MAD relaxed them, and then, with every mass set to 25 u, melted the middle of the stack at 5000 K, held it at 3200 K for 4.5 ps, cooled it to 1400 K in 9 ps and then to 100 K, and relaxed it. r²SCAN at 500 eV (PAW, Γ point, dipole correction) then relaxed it for up to 12 steps, towards 0.12 eV/Å. Atoms tagged 0 stayed where the potentials put them, and those tagged 2 moved as one body. The undoped stacks' and crystalline oxides' values were calculated beforehand in the DFT code, with the same PAW files. A threshold shift is the vacuum step of a blank, which is the same stack with a layer of HfO₂, less this stack's.", "check_against_measurements": "This method missed its check: for six elements, differences between mean shifts were 0.32 V off, where 0.25 was allowed and predicting no change gives 0.44. That supports a large change's direction, and not its size. The other quantities are unchecked. No measured shift was compared for B. No measured shift was compared for Zr.", "limits": "There is no silicon channel, gate metal or fixed charge, and the layer was put at the interface by hand. The potentials have no explicit long-range electrostatics. PET-MAD's energies favour large dipoles more than r²SCAN's do, so it probably exaggerates differences between layers. The slab's free faces can set its gap. The melt's height is fixed by an assumed volume for each oxide, which the added thickness mostly repeats.", "note": "This is one small glass. Its step scatters from glass to glass by 0.6 to 1.2 V, depending on the layer, so only the mean of many is a prediction. A state's shares are as the DFT code divides it among the atoms, and another division would give other shares.", "zero_of_the_shifts": "The blank only adds HfO₂ to HfO₂, which should shift nothing, yet its vacuum step lies 0.26 ± 0.05 V from that of the stack with no layer, for an unknown cause. So the zero of these shifts is unsure by about that much, and those from the blank were mostly more negative than the measured ones. This layer's mean shift is negative from the blank and positive from the stack with no layer, so the calculation doesn't show which way it moves a threshold.", "threshold_shift_of_all_cells_V": {"mean": -0.106, "standard_error": 0.074, "cells": 128, "mean_from_the_stack_with_no_layer": 0.158}, "r2SCAN": {"vacuum_step_hafnia_less_silica_eV": -1.816, "slab_gap_eV": 4.413, "highest_filled_state_shares": {"O": 0.96, "Si": 0.0, "Hf": 0.04, "Zr": 0.0, "B": 0.0}, "lowest_empty_state_shares": {"O": 0.39, "Si": 0.01, "Hf": 0.6, "Zr": 0.0, "B": 0.0}, "threshold_shift_V": -0.042, "largest_force_left_eV_per_angstrom": 0.066, "dopants": {"B": {"effective_coordination_number": 2.98, "oxygen_bond_angstrom": 1.378, "share_of_its_oxygens_on_Si": 0.17, "share_of_its_oxygens_on_Hf": 0.5}, "Zr": {"effective_coordination_number": 4.77, "oxygen_bond_angstrom": 2.043, "share_of_its_oxygens_on_Si": 0.4, "share_of_its_oxygens_on_Hf": 0.48}}, "Si_O_Si_bridges": 40, "oxygens_on_one_Si": 16, "O_O_bonds": 0}, "structure_from_the_learned_potentials": {"cell_angstrom": [10.5, 10.5, 29.0], "elements": "O O Si O Si O O O O O Si Si O O O O O O O Si O O Si O O O O O Si O O O O Si O Si O Si O O Si O O O Si O O O Si O Si Si Si Si Si O O O O O O O O O Si Si Si Si O Si O Si Hf O O O Hf Hf O O O O O O Hf Hf O O O O O O O O O O O O O O O Hf Hf O O Hf Hf O O Hf Hf O O O Hf O O Hf Hf Hf O Hf O O O O O Hf O O Hf Hf O Hf O O O O Hf Hf O O Hf Hf O Zr O B O O O O Zr Zr O Zr Zr O O O O Zr O O O O B", "tags": "00010011011110000011101100110101000001010110010010111111110011111000000011221221212122212111122122222211211112222122112211212112221121111212111211111111111111111111111", "positions_angstrom": [[3.497, 2.172, 6.319], [4.709, 10.22, 8.646], [0.591, 2.062, 8.681], [7.271, 2.467, 9.171], [2.102, 1.363, 6.329], [1.678, 7.81, 5.221], [0.839, 2.11, 10.283], [2.984, 3.512, 11.027], [9.574, 1.588, 8.337], [8.691, 0.928, 10.726], [6.838, 3.907, 9.725], [3.372, 6.097, 13.833], [5.579, 3.951, 10.777], [1.025, 2.388, 5.664], [9.637, 4.157, 6.412], [4.038, 8.484, 5.873], [7.383, 0.137, 8.288], [5.687, 0.768, 6.479], [9.664, 5.662, 13.811], [4.154, 4.575, 11.245], [9.815, 6.486, 10.631], [10.448, 8.305, 8.954], [4.575, 1.005, 9.644], [8.127, 4.361, 10.529], [1.365, 6.654, 7.602], [8.922, 6.267, 8.033], [5.211, 7.911, 10.56], [2.421, 7.951, 9.865], [2.509, 8.99, 5.979], [6.949, 9.25, 11.845], [2.26, 10.498, 5.454], [3.165, 1.028, 10.404], [4.19, 7.248, 8.25], [8.236, 1.189, 9.156], [9.948, 6.637, 5.686], [6.011, 10.142, 7.62], [7.526, 5.428, 5.992], [3.913, 7.285, 9.812], [5.747, 3.474, 6.394], [0.304, 7.724, 15.144], [4.978, 2.168, 6.934], [7.83, 7.948, 9.725], [3.782, 7.638, 13.66], [4.911, 2.234, 8.577], [9.001, 5.64, 6.541], [7.22, 6.648, 11.925], [5.216, 6.1, 6.354], [1.629, 1.094, 7.878], [8.902, 1.384, 12.278], [0.963, 3.523, 8.041], [0.437, 6.164, 14.692], [9.249, 7.238, 9.3], [6.322, 3.958, 20.048], [2.213, 2.112, 11.18], [6.789, 7.89, 10.987], [3.734, 5.785, 10.3], [4.175, 5.116, 12.78], [1.927, 1.882, 12.727], [6.573, 4.87, 8.447], [2.074, 9.091, 7.532], [1.755, 5.921, 13.754], [5.658, 0.85, 10.869], [9.992, 0.652, 13.167], [7.363, 1.106, 12.933], [6.235, 0.129, 12.195], [6.244, 4.941, 6.84], [4.938, 7.596, 6.882], [1.471, 7.997, 8.527], [6.199, 8.6, 7.154], [1.042, 6.544, 6.003], [1.518, 5.007, 5.719], [0.704, 3.779, 6.439], [9.782, 8.96, 19.707], [9.454, 10.168, 18.064], [6.316, 6.425, 21.964], [9.816, 3.902, 21.774], [2.797, 3.771, 19.627], [8.065, 5.31, 22.256], [8.061, 9.189, 23.709], [7.924, 8.95, 15.054], [6.315, 3.901, 21.772], [10.018, 7.699, 18.019], [2.815, 6.425, 21.965], [9.85, 5.137, 18.422], [4.564, 5.311, 22.255], [1.064, 0.062, 22.241], [8.068, 6.75, 23.776], [1.578, 2.395, 19.088], [9.814, 1.182, 21.955], [4.457, 10.37, 20.018], [7.489, 5.068, 19.903], [9.753, 2.912, 14.954], [4.776, 4.541, 20.051], [4.562, 9.19, 23.713], [4.565, 6.749, 23.779], [6.604, 6.798, 14.89], [6.312, 9.153, 21.76], [4.563, 3.936, 23.725], [9.815, 6.428, 21.954], [4.563, 1.494, 23.77], [9.815, 9.156, 21.758], [6.316, 7.9, 23.346], [3.416, 3.727, 16.424], [4.398, 7.827, 19.627], [2.815, 9.151, 21.759], [8.182, 6.363, 18.339], [0.805, 0.919, 18.028], [8.084, 10.413, 20.153], [4.02, 2.631, 18.071], [1.064, 5.31, 22.254], [9.815, 7.898, 23.341], [1.066, 3.936, 23.726], [1.064, 1.494, 23.772], [5.04, 3.116, 15.258], [2.815, 7.899, 23.346], [2.814, 1.177, 21.954], [2.709, 5.008, 17.94], [4.494, 0.702, 18.044], [9.815, 2.644, 23.354], [6.314, 2.643, 23.352], [7.375, 1.471, 16.509], [9.697, 3.907, 16.805], [8.063, 3.936, 23.728], [8.112, 7.791, 19.857], [2.813, 3.901, 21.77], [2.673, 10.385, 18.001], [1.006, 7.783, 20.043], [4.563, 0.061, 22.24], [1.06, 6.749, 23.776], [6.314, 1.177, 21.958], [7.902, 1.143, 18.441], [1.041, 6.316, 18.546], [8.064, 1.494, 23.774], [2.674, 8.962, 19.596], [0.915, 10.36, 19.905], [2.465, 7.643, 17.993], [1.417, 5.152, 20.139], [1.063, 9.189, 23.712], [9.655, 8.9, 16.21], [8.064, 0.064, 22.24], [5.27, 4.989, 17.2], [6.699, 2.566, 19.329], [6.251, 8.792, 19.649], [2.814, 2.643, 23.35], [9.033, 3.023, 12.668], [4.379, 6.828, 17.675], [0.271, 0.142, 16.076], [7.505, 7.681, 15.408], [3.823, 5.484, 15.287], [7.463, 3.464, 14.398], [9.639, 2.246, 17.951], [6.316, 7.26, 18.24], [4.032, 9.317, 14.744], [1.068, 1.211, 14.437], [8.272, 7.262, 16.485], [8.812, 5.487, 11.957], [6.276, 4.893, 15.513], [4.81, 0.497, 16.039], [7.887, 4.701, 16.801], [1.889, 2.481, 16.015], [6.338, 10.244, 18.243], [6.228, 1.512, 14.973], [0.562, 5.29, 16.091], [2.372, 10.234, 14.503], [5.262, 0.047, 13.496], [4.461, 8.264, 16.374], [8.775, 3.182, 14.057]]}, "structure_after_r2SCAN": {"cell_angstrom": [10.5, 10.5, 29.0], "elements": "O O Si O Si O O O O O Si Si O O O O O O O Si O O Si O O O O O Si O O O O Si O Si O Si O O Si O O O Si O O O Si O Si Si Si Si Si O O O O O O O O O Si Si Si Si O Si O Si Hf O O O Hf Hf O O O O O O Hf Hf O O O O O O O O O O O O O O O Hf Hf O O Hf Hf O O Hf Hf O O O Hf O O Hf Hf Hf O Hf O O O O O Hf O O Hf Hf O Hf O O O O Hf Hf O O Hf Hf O Zr O B O O O O Zr Zr O Zr Zr O O O O Zr O O O O B", "tags": "00010011011110000011101100110101000001010110010010111111110011111000000011221221212122212111122122222211211112222122112211212112221121111212111211111111111111111111111", "positions_angstrom": [[3.497, 2.172, 6.319], [4.709, 10.22, 8.646], [0.591, 2.062, 8.681], [7.271, 2.458, 9.183], [2.102, 1.363, 6.329], [1.678, 7.81, 5.221], [0.845, 2.099, 10.276], [3.0, 3.499, 10.955], [9.574, 1.588, 8.337], [8.694, 0.825, 10.679], [6.854, 3.904, 9.715], [3.316, 5.978, 13.782], [5.611, 3.934, 10.78], [1.025, 2.388, 5.664], [9.637, 4.157, 6.412], [4.038, 8.484, 5.873], [7.383, 0.137, 8.288], [5.687, 0.768, 6.479], [9.611, 5.467, 13.775], [4.175, 4.543, 11.228], [9.802, 6.517, 10.632], [10.448, 8.305, 8.954], [4.577, 1.002, 9.628], [8.174, 4.344, 10.48], [1.365, 6.654, 7.602], [8.922, 6.267, 8.033], [5.198, 7.968, 10.534], [2.414, 7.939, 9.866], [2.509, 8.99, 5.979], [7.023, 9.204, 11.767], [2.26, 10.498, 5.454], [3.179, 1.004, 10.406], [4.19, 7.248, 8.25], [8.236, 1.189, 9.156], [9.948, 6.637, 5.686], [6.011, 10.142, 7.62], [7.526, 5.428, 5.992], [3.91, 7.295, 9.81], [5.747, 3.474, 6.394], [0.268, 7.551, 14.996], [4.978, 2.168, 6.934], [7.808, 7.932, 9.652], [3.661, 7.516, 13.515], [4.911, 2.234, 8.577], [9.001, 5.64, 6.541], [7.161, 6.591, 11.826], [5.216, 6.1, 6.354], [1.629, 1.094, 7.878], [8.908, 1.27, 12.216], [0.963, 3.523, 8.041], [0.397, 5.979, 14.626], [9.248, 7.248, 9.281], [6.196, 3.702, 19.813], [2.227, 2.104, 11.15], [6.78, 7.861, 10.911], [3.788, 5.806, 10.347], [4.178, 4.984, 12.796], [1.94, 1.876, 12.693], [6.573, 4.87, 8.447], [2.074, 9.091, 7.532], [1.715, 5.69, 13.701], [5.69, 0.838, 10.82], [9.991, 0.497, 13.068], [7.369, 1.002, 12.876], [6.257, 0.048, 12.098], [6.244, 4.941, 6.84], [4.938, 7.596, 6.882], [1.471, 7.997, 8.527], [6.199, 8.6, 7.154], [1.042, 6.544, 6.003], [1.518, 5.007, 5.719], [0.704, 3.779, 6.439], [9.667, 8.679, 19.474], [9.312, 9.909, 17.839], [6.194, 6.128, 21.727], [9.694, 3.604, 21.537], [2.688, 3.539, 19.416], [7.944, 5.012, 22.019], [7.94, 8.891, 23.473], [7.881, 8.762, 14.786], [6.194, 3.603, 21.535], [9.926, 7.457, 17.781], [2.694, 6.127, 21.728], [9.72, 4.914, 18.31], [4.443, 5.013, 22.019], [0.942, -0.235, 22.005], [7.947, 6.452, 23.539], [1.477, 2.165, 18.857], [9.693, 0.884, 21.719], [4.359, 10.091, 19.793], [7.361, 4.806, 19.673], [9.674, 2.764, 14.854], [4.659, 4.288, 19.84], [4.441, 8.892, 23.477], [4.444, 6.452, 23.542], [6.499, 6.651, 14.67], [6.191, 8.855, 21.523], [4.442, 3.638, 23.488], [9.694, 6.13, 21.717], [4.441, 1.196, 23.534], [9.694, 8.858, 21.521], [6.194, 7.602, 23.109], [3.395, 3.529, 16.264], [4.275, 7.567, 19.379], [2.694, 8.853, 21.523], [8.059, 6.139, 18.119], [0.689, 0.663, 17.87], [7.955, 10.14, 19.923], [3.933, 2.4, 17.878], [0.942, 5.012, 22.018], [9.694, 7.6, 23.104], [0.944, 3.639, 23.49], [0.943, 1.196, 23.536], [4.976, 3.024, 15.024], [2.694, 7.601, 23.11], [2.693, 0.879, 21.717], [2.66, 4.79, 17.749], [4.382, 0.464, 17.826], [9.694, 2.346, 23.117], [6.193, 2.345, 23.115], [7.312, 1.277, 16.302], [9.636, 3.683, 16.718], [7.942, 3.638, 23.491], [7.993, 7.535, 19.638], [2.692, 3.603, 21.534], [2.566, 10.162, 17.802], [0.904, 7.526, 19.802], [4.442, -0.237, 22.003], [0.939, 6.451, 23.539], [6.193, 0.88, 21.721], [7.789, 0.89, 18.239], [0.948, 6.064, 18.29], [7.943, 1.196, 23.537], [2.57, 8.692, 19.354], [0.784, 10.098, 19.691], [2.356, 7.414, 17.733], [1.306, 4.897, 19.901], [0.942, 8.891, 23.476], [9.562, 8.717, 16.008], [7.943, -0.234, 22.004], [5.253, 4.746, 17.042], [6.558, 2.304, 19.098], [6.127, 8.545, 19.409], [2.693, 2.345, 23.113], [9.048, 2.892, 12.564], [4.27, 6.616, 17.389], [0.215, -0.04, 15.923], [7.409, 7.526, 15.184], [3.767, 5.462, 15.275], [7.416, 3.364, 14.211], [9.522, 1.996, 17.817], [6.194, 7.021, 18.018], [3.984, 9.197, 14.571], [1.033, 1.086, 14.329], [8.122, 7.133, 16.305], [8.788, 5.483, 11.904], [6.232, 4.745, 15.331], [4.715, 0.406, 15.833], [7.855, 4.511, 16.594], [1.824, 2.363, 15.84], [6.224, 10.01, 18.004], [6.161, 1.404, 14.787], [0.494, 5.156, 16.058], [2.329, 10.108, 14.348], [5.235, -0.069, 13.349], [4.397, 8.196, 16.236], [8.738, 3.077, 13.929]]}, "run_times": ["melt and quench of 2 cells with the learned potential PET-MAD, 64 runs (167 atoms): 2,121 to 6,222 s each on 4 vCPUs (AMD EPYC, Intel Xeon).", "r²SCAN relaxation, 128 runs (167 atoms): 126 to 1,137 s each on 16 vCPUs (AMD EPYC, Intel Xeon).", "HSE06 single point, 4 runs (167 atoms): 639 to 1,405 s each on 16 vCPUs (AMD EPYC, Intel Xeon)."]}